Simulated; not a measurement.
{"formula": "Sc11Nb3O24", "space_group": "P1", "property": "point defect", "of": {"defect": "Sc on Nb's site", "site": ["Nb", "1a", 0.3928, 0.6759, 0.8419]}, "method": {"name": "HSE06 supercell at one k-point, with the atoms held where r²SCAN left them after a search in PBEsol, and corrected for its size", "program": "VASP 6.6.1, with our DFT code for the band gap and the permittivities, and pydefect 0.10.1 for the correction"}, "notes": ["Where Sc has a partly filled d or f shell, its levels are less sure, since its structures and spins come from semilocal functionals, and a hybrid too can misplace such a shell.", "This Sc has no valence electron left to give once the defect's charge is −2, so at 0 the further holes are on the host's atoms. Only the nearest neighbours are listed, so longer bonds may be left out.", "In such a compound of Nb, HSE06's gap may be too wide as well as too narrow, and the levels' depths err with it.", "The remaining notes are on the crystal's structure and ground state.", "In a wide-gap oxide of Ti, V, Nb, Ta, Mo or W, the gap in r²SCAN is typically 0 to 15% below the measured edge of absorption, by our tests."], "values": {"host_band_gap_eV": 4.8, "stable_charges": [0, -2], "transition_levels": [{"charges": "0/-2", "above_valence_band_eV": 1.1, "below_conduction_band_eV": 3.7}]}, "structure": {"cell": {"a": 7.866, "b": 7.887, "c": 7.921, "alpha": 71.33, "beta": 72.25, "gamma": 72.31}, "sites": [["Sc", "1a", 0, 0, 0], ["Sc", "1a", 0.02, 0.7955, 0.6767], ["Sc", "1a", 0.1776, 0.3567, 0.8835], ["Sc", "1a", 0.2123, 0.1602, 0.5556], ["Sc", "1a", 0.3159, 0.971, 0.2177], ["Sc", "1a", 0.4994, 0.4954, 0.4864], ["Sc", "1a", 0.5347, 0.2833, 0.176], ["Sc", "1a", 0.6789, 0.8613, 0.3817], ["Sc", "1a", 0.7099, 0.6495, 0.0634], ["Sc", "1a", 0.8231, 0.4649, 0.7112], ["Sc", "1a", 0.8914, 0.1789, 0.3511], ["Nb", "1a", 0.0995, 0.5815, 0.2858], ["Nb", "1a", 0.3928, 0.6759, 0.8419], ["Nb", "1a", 0.6062, 0.0791, 0.7762], ["O", "1a", 0.0194, 0.2416, 0.7842], ["O", "1a", 0.0208, 0.3498, 0.4033], ["O", "1a", 0.0982, 0.1642, 0.1095], ["O", "1a", 0.1123, 0.9897, 0.4583], ["O", "1a", 0.1904, 0.8041, 0.1544], ["O", "1a", 0.2032, 0.8935, 0.7818], ["O", "1a", 0.2502, 0.5063, 0.0333], ["O", "1a", 0.2794, 0.5882, 0.6887], ["O", "1a", 0.3298, 0.4332, 0.3643], ["O", "1a", 0.3787, 0.2137, 0.6912], ["O", "1a", 0.4371, 0.0641, 0.3713], ["O", "1a", 0.4749, 0.1511, 0.0073], ["O", "1a", 0.52, 0.7443, 0.285], ["O", "1a", 0.5157, 0.8382, 0.8952], ["O", "1a", 0.588, 0.6626, 0.6169], ["O", "1a", 0.6056, 0.4887, 0.9466], ["O", "1a", 0.6918, 0.3027, 0.6441], ["O", "1a", 0.6911, 0.4024, 0.2686], ["O", "1a", 0.742, 0.9841, 0.5552], ["O", "1a", 0.7774, 0.0793, 0.1919], ["O", "1a", 0.8303, 0.9384, 0.8685], ["O", "1a", 0.8809, 0.7072, 0.1903], ["O", "1a", 0.9333, 0.5636, 0.8676], ["O", "1a", 0.9698, 0.6586, 0.5079]], "relaxed_in": "r²SCAN", "starting_structure": "a calculated one from the Materials Project"}, "ground_state": {"method": "r²SCAN", "program": "our DFT code", "energy_above_hull_meV_per_atom": 8, "magnetic_order": "none"}, "notes_on_the_results": {"notes": ["Charges from +2 to −2 were calculated, in a supercell of 114 atoms whose images lie 9.3 Å apart. There, at one mean-value k-point, away from Γ, VASP relaxed 16 defect structures with PBEsol, and then, with r²SCAN, the best at each charge that the defect held. A relaxation stops, often at its first step in the second functional, once it is predicted to gain under 4 meV more in the first or 8 meV in the second, and that gain is counted. One that runs out of steps may have up to 50 meV left. The size correction (after Kumagai and Oba) uses a static permittivity of 25 to 35 by axis. Of three sites it is on the one that is lowest at a charge of −2, by 0.51 and 0.69 eV in PBEsol. Its other charges were started only there, and on another site its levels may differ.", "VASP then ran HSE06 on three of the defect's structures and on the perfect cell, with the atoms held. Those are the states that were stable in r²SCAN or might become so, with any other spin that lay lowest in PBEsol but that neither of the two could hold, and the hybrid hasn't tested any other charge. The valence-band top is the perfect cell's highest level, moved by r²SCAN's step from its k-point to the true top, and the gap of 4.8 eV is HSE06's by our DFT code.", "As the Fermi level rises through the gap, the defect's charge goes from 0 to −2. (0/−2) lies 1.10 eV above the valence-band top and 3.70 eV below the conduction-band bottom. It takes more than one electron at once (negative U), and there the charge −1 lies 0.42 eV higher. No positive state was found to be stable in the gap.", "Counting from the valence-band top, the study from r²SCAN's energies, in the same gap, has (0/−2) at 0.93 eV.", "At a charge of −2, it has 6 O at 2.06 to 2.17 Å, where Nb had 6 O at 1.94 to 2.08 Å. At a charge of 0, it has 6 O at 2.03 to 2.12 Å, where Nb had 6 O at 1.94 to 2.08 Å, and 2 O atoms have moved 0.7 Å off their sites, and two O have formed a bond of 1.47 Å."], "on_the_method": {"known_error": "This sort of defect wasn't checked systematically, but donors' levels deeper than 0.1 eV were 0.3 eV from measured ones on average, and anion vacancies' 0.5 eV."}}, "run_times": {"this_property": ["Our DFT code, r²SCAN single point (38 atoms, 3×3×3 k-mesh): 71 s on 4 vCPUs (AMD EPYC).", "Our DFT code, HSE06 single point with band energies (38 atoms, 12 k-points, bands at 3 k-points): 5.1 min on 16 vCPUs (Intel Xeon).", "Our DFT code, r²SCAN single point with band energies (38 atoms, 60 k-points, bands at 4 k-points): 29 s on 16 vCPUs (AMD EPYC).", "Our DFT code, r²SCAN DFPT Γ-point phonons, permittivity and Born charges with their ground state (38 atoms, 3×3×3 k-mesh, further k-points of its own for the field's response): 4.9 min on 16 vCPUs (AMD EPYC).", "pydefect, finite-size charge corrections, 25 runs: 2 to 7 s each on 4 vCPUs (AMD EPYC), summing to 85 s.", "Its runs, timed or not, include those on the perfect crystal, and the semilocal search for the defect's structures."]}}